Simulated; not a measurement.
{"material": "Sr₅Ge₃ on InGaP₂(110)", "family": "metallic compounds on III–V and II–VI semiconductors", "design": {"semiconductor": "InGaP2", "face": "(110)", "contact": "Sr5Ge3"}, "name": "Sr₅Ge₃ on InGaP₂(110)", "semiconductor": "InGaP2", "semiconductor_face": "(110)", "contact": "Sr5Ge3", "contact_structure": "relaxed from COD 8101451", "contact_space_group": "I4/mcm", "spin": "none, so any magnetic order is left out", "terminating_element": null, "segregated_element": null, "method": "Periodic cells of alternating semiconductor and contact, each with two interfaces and its own orientation of the contact, which takes the strain. The learned potential PET-MAD chose each cell's endings and arrangement. Our DFT code then relaxed all but the semiconductor's middle in r²SCAN (PAW, 480 eV). A barrier joins r²SCAN's Fermi level to the bulk's HSE06 band edges through the electrostatic potential in that middle, with spin–orbit coupling in the valence edge. It and the interface energy are means of the cell's two interfaces. The interface energy is against the bulk semiconductor and the strained contact, whose strain energy is the learned potential's, at the chemical potentials given, which are in the middle of any range that is left free, and against the pure element for any added atoms. That with no reservoir has each cell at the potentials that favour it least, of those that the two crystals allow with the difference between the two mixed elements held as given. A relaxation has settled once its forces are under 0.12 eV/Å and the next step promises under 0.03 eV, or once they are under 0.35 eV/Å and two steps have gained under 0.03 eV.", "check_against_measurements": {"summary": "This method failed its comparison with measurements on such contacts. Against 47 published barriers of cleanly laid contacts on III–V crystals, nearly all pure metals and two on an antimony-covered face, it was 0.30 eV off (root mean square), and 0.19 eV too low on average. The difference between two contacts on one crystal was 0.22 eV off, which is worse than the 0.17 eV of predicting none, though the difference between two semiconductors under one metal did beat that. These compounds, the ordered alloys and interface energies are unchecked. So these values are this method's, and aren't known to be a real contact's.", "properties": {}}, "notes": ["every interface is clean and at 0 K; the search lets the outer 3 to 4 Å of each crystal mix, which for a reactive metal can take up most or all of the contact, as that may be only 11 Å thick", "the search is short and can miss the lowest arrangement, and the barriers have no image lowering or band bending", "the k-mesh is shifted to leave out the zone's centre, so states at a band's very edge aren't sampled; a negative barrier means that the Fermi level lies in the band, and its size is rough", "VASP supplied the band edges' small steps from the k-mesh to the true extrema, and the spin–orbit shift", "the two mixed elements' chemical potentials differ as the energies of formation of InP and GaP do, or as nearly as the contact allows", "InGaP₂ is an ordered crystal, which stands for the alloy with equal parts"], "caution": "Some of these results are doubtful; see the notes after them.", "electron_barrier_eV": 0.47, "hole_barrier_eV": 1.27, "hse06_band_gap_eV": 1.73, "interface_energy_J_per_m2": -0.2, "interface_energy_with_no_reservoir_J_per_m2": -0.03, "values_are": "means over the cells", "cells_without_a_result": 0, "barrier_standard_error_eV": 0.28, "barrier_standard_error_is": "from the difference between a cell's two interfaces", "chemical_potentials_against_the_elements_eV": {"In": -0.35, "Ga": -0.64, "P": -0.35, "Sr": -0.53, "Ge": -0.89}, "cells": [{"contact_face": "(110)", "contact_strains_percent": [1.2, -0.9], "area_angstrom2": 91.5, "formula": "Ga24Ge12In27P52Sr23", "electron_barrier_eV": 0.47, "hole_barrier_eV": 1.27, "interface_energy_J_per_m2": -0.2, "rough_electron_barriers_at_the_semiconductors_upper_and_lower_faces_from_the_field_in_its_middle_eV": [0.19, 0.74], "k_mesh": [4, 4, 1], "largest_force_eV_per_angstrom": 0.096, "relaxation_settled": true, "thickest_mixed_layer_angstrom": 3.6, "contact_atoms": 35, "contact_atoms_over_3.6_angstrom_from_the_semiconductors": 14, "structure_from_the_learned_potential": {"lattice_angstrom": [[8.004, 5.714, 0.0], [-8.004, 5.714, 0.0], [2.242, -2.956, 38.44]], "species": ["Ge", "Sr", "P", "Sr", "Ge", "Sr", "Ge", "P", "Sr", "Sr", "In", "P", "P", "Sr", "In", "In", "P", "P", "P", "P", "Ga", "Ga", "Ga", "Ga", "In", "In", "In", "In", "P", "P", "P", "P", "Ga", "P", "Ga", "P", "Ga", "P", "Ga", "P", "P", "In", "P", "In", "P", "In", "P", "In", "Ga", "P", "Ga", "P", "Ga", "P", "Ga", "P", "P", "In", "P", "In", "P", "In", "P", "In", "Ga", "P", "Ga", "P", "Ga", "P", "Ga", "P", "P", "In", "P", "In", "P", "In", "P", "In", "Ga", "P", "Ga", "P", "Ga", "P", "Ga", "P", "P", "P", "P", "P", "In", "In", "In", "In", "Ga", "Ga", "Ga", "Ga", "P", "P", "P", "P", "Sr", "P", "P", "In", "In", "In", "In", "Sr", "Sr", "P", "P", "Ge", "Sr", "Sr", "Ge", "Ge", "Sr", "Sr", "Ge", "Sr", "Sr", "Ge", "Ge", "Sr", "Sr", "Sr", "Sr", "Ge", "Sr", "Sr", "Sr", "Sr", "Ge", "Ge"], "cartesian_positions_angstrom": [[4.879, 4.602, -16.214], [-5.614, 4.583, -15.494], [-0.86, 10.133, -15.383], [-1.328, 4.399, -14.923], [1.192, 1.911, -14.731], [-3.501, 8.001, -14.185], [-0.231, 8.21, -14.098], [-3.792, 2.978, -13.694], [6.282, 6.39, -13.23], [2.191, 6.269, -13.164], [1.655, 2.766, -12.242], [4.148, 4.309, -11.975], [-0.157, 4.584, -11.978], [2.037, 9.78, -11.775], [-1.347, 9.046, -11.642], [-2.585, 3.699, -11.547], [2.034, 7.123, -10.194], [-6.014, 6.84, -10.227], [5.918, 7.148, -10.121], [-1.893, 7.148, -9.992], [3.978, 5.703, -10.006], [0.06, 5.78, -9.944], [-0.229, 11.339, -10.009], [-3.758, 5.671, -9.988], [2.011, 2.748, -8.114], [2.021, 8.541, -8.048], [-1.978, 2.873, -7.993], [-2.017, 8.616, -7.951], [3.963, 4.406, -8.008], [0.052, 4.39, -8.01], [0.005, 10.14, -7.979], [-3.988, 4.436, -7.97], [-4.002, 5.714, -6.003], [2.001, 7.021, -6.003], [8.004, 5.714, -6.003], [-2.001, 7.021, -6.003], [0.0, 5.714, -6.003], [6.003, 7.021, -6.003], [4.002, 5.714, -6.003], [-6.003, 7.021, -6.003], [-4.002, 4.406, -4.002], [2.001, 8.57, -4.002], [0.0, 10.119, -4.002], [-2.001, 8.57, -4.002], [0.0, 4.406, -4.002], [-2.001, 2.857, -4.002], [4.002, 4.406, -4.002], [2.001, 2.857, -4.002], [-4.002, 5.714, -2.001], [2.001, 7.021, -2.001], [8.004, 5.714, -2.001], [-2.001, 7.021, -2.001], [0.0, 5.714, -2.001], [6.003, 7.021, -2.001], [4.002, 5.714, -2.001], [-6.003, 7.021, -2.001], [-4.002, 4.406, 0.0], [2.001, 8.57, 0.0], [0.0, 10.119, 0.0], [-2.001, 8.57, 0.0], [0.0, 4.406, 0.0], [-2.001, 2.857, 0.0], [4.002, 4.406, 0.0], [2.001, 2.857, 0.0], [-4.002, 5.714, 2.001], [2.001, 7.021, 2.001], [8.004, 5.714, 2.001], [-2.001, 7.021, 2.001], [0.0, 5.714, 2.001], [6.003, 7.021, 2.001], [4.002, 5.714, 2.001], [-6.003, 7.021, 2.001], [-4.002, 4.406, 4.002], [2.001, 8.57, 4.002], [0.0, 10.119, 4.002], [-2.001, 8.57, 4.002], [0.0, 4.406, 4.002], [-2.001, 2.857, 4.002], [4.002, 4.406, 4.002], [2.001, 2.857, 4.002], [-4.002, 5.714, 6.003], [2.001, 7.021, 6.003], [8.004, 5.714, 6.003], [-2.001, 7.021, 6.003], [0.0, 5.714, 6.003], [6.003, 7.021, 6.003], [4.002, 5.714, 6.003], [-6.003, 7.021, 6.003], [3.999, 4.353, 7.941], [0.002, 4.4, 8.014], [0.017, 10.171, 8.04], [-4.043, 4.441, 8.038], [-2.025, 2.912, 7.977], [1.967, 8.484, 7.996], [-1.955, 8.596, 7.98], [1.98, 2.833, 8.04], [4.017, 5.719, 9.83], [-3.707, 5.955, 9.865], [-0.054, 5.683, 10.005], [7.755, 5.819, 10.01], [5.87, 7.204, 10.074], [-6.006, 7.0, 10.12], [-1.813, 7.271, 10.094], [1.99, 6.945, 10.112], [2.024, 9.771, 10.974], [4.593, 4.655, 11.921], [-3.324, 4.682, 11.944], [-0.716, 4.453, 12.55], [4.836, 7.541, 12.486], [-0.782, 10.518, 12.616], [1.775, 1.872, 12.598], [-2.694, 7.573, 12.957], [1.534, 6.761, 13.116], [3.043, 4.051, 13.293], [-4.79, 5.436, 13.381], [-0.663, 1.754, 13.881], [5.001, 5.38, 15.159], [-3.061, 3.783, 15.207], [-0.652, 8.671, 15.138], [-0.761, 6.044, 15.207], [-6.666, 5.309, 15.477], [1.393, 3.735, 15.606], [-0.84, 1.7, 16.528], [-3.126, 7.409, 17.16], [1.449, 7.393, 17.326], [-4.764, 4.551, 18.16], [3.29, 4.502, 18.222], [-1.096, 4.54, 18.177], [-0.941, 10.251, 18.134], [1.455, 1.676, 19.093], [4.831, 7.378, 18.911], [-0.819, 7.419, 19.624], [-2.865, 9.47, 21.105], [1.332, 9.505, 21.188], [1.276, 5.193, 20.929], [-3.085, 5.379, 21.016], [7.068, 6.195, 20.824], [-0.94, 2.971, 21.1]]}, "structure_relaxed_in_r2scan": {"lattice_angstrom": [[8.004, 5.714, 0.0], [-8.004, 5.714, 0.0], [2.219, -2.994, 38.36]], "species": ["Ge", "Sr", "P", "Sr", "Ge", "Sr", "Ge", "P", "Sr", "Sr", "In", "P", "P", "Sr", "In", "In", "P", "P", "P", "P", "Ga", "Ga", "Ga", "Ga", "In", "In", "In", "In", "P", "P", "P", "P", "Ga", "P", "Ga", "P", "Ga", "P", "Ga", "P", "P", "In", "P", "In", "P", "In", "P", "In", "Ga", "P", "Ga", "P", "Ga", "P", "Ga", "P", "P", "In", "P", "In", "P", "In", "P", "In", "Ga", "P", "Ga", "P", "Ga", "P", "Ga", "P", "P", "In", "P", "In", "P", "In", "P", "In", "Ga", "P", "Ga", "P", "Ga", "P", "Ga", "P", "P", "P", "P", "P", "In", "In", "In", "In", "Ga", "Ga", "Ga", "Ga", "P", "P", "P", "P", "Sr", "P", "P", "In", "In", "In", "In", "Sr", "Sr", "P", "P", "Ge", "Sr", "Sr", "Ge", "Ge", "Sr", "Sr", "Ge", "Sr", "Sr", "Ge", "Ge", "Sr", "Sr", "Sr", "Sr", "Ge", "Sr", "Sr", "Sr", "Sr", "Ge", "Ge"], "cartesian_positions_angstrom": [[4.975, 4.656, -16.217], [-5.602, 4.688, -15.478], [-0.76, 10.18, -15.346], [-1.34, 4.479, -14.894], [1.143, 2.005, -14.776], [-3.47, 8.042, -14.24], [-0.193, 8.206, -14.102], [-3.817, 2.998, -13.671], [6.217, 6.432, -13.294], [2.151, 6.251, -13.107], [1.653, 2.732, -12.266], [4.153, 4.314, -11.98], [-0.169, 4.542, -11.949], [2.019, 9.749, -11.771], [-1.361, 9.058, -11.664], [-2.601, 3.695, -11.526], [2.025, 7.113, -10.165], [-6.021, 6.838, -10.221], [5.919, 7.139, -10.121], [-1.894, 7.153, -10.002], [3.987, 5.703, -10.014], [0.048, 5.775, -9.946], [-0.233, 11.311, -10.036], [-3.771, 5.672, -9.99], [2.004, 2.747, -8.125], [2.016, 8.55, -8.042], [-1.984, 2.864, -8.007], [-2.016, 8.61, -7.962], [3.961, 4.4, -8.006], [0.043, 4.386, -7.999], [-0.0, 10.134, -7.968], [-3.99, 4.431, -7.956], [-4.002, 5.714, -6.003], [2.001, 7.021, -6.003], [8.004, 5.714, -6.003], [-2.001, 7.021, -6.003], [0.0, 5.714, -6.003], [6.003, 7.021, -6.003], [4.002, 5.714, -6.003], [-6.003, 7.021, -6.003], [-4.002, 4.406, -4.002], [2.001, 8.57, -4.002], [0.0, 10.119, -4.002], [-2.001, 8.57, -4.002], [0.0, 4.406, -4.002], [-2.001, 2.857, -4.002], [4.002, 4.406, -4.002], [2.001, 2.857, -4.002], [-4.002, 5.714, -2.001], [2.001, 7.021, -2.001], [8.004, 5.714, -2.001], [-2.001, 7.021, -2.001], [0.0, 5.714, -2.001], [6.003, 7.021, -2.001], [4.002, 5.714, -2.001], [-6.003, 7.021, -2.001], [-4.002, 4.406, 0.0], [2.001, 8.57, 0.0], [0.0, 10.119, 0.0], [-2.001, 8.57, 0.0], [0.0, 4.406, 0.0], [-2.001, 2.857, 0.0], [4.002, 4.406, 0.0], [2.001, 2.857, 0.0], [-4.002, 5.714, 2.001], [2.001, 7.021, 2.001], [8.004, 5.714, 2.001], [-2.001, 7.021, 2.001], [0.0, 5.714, 2.001], [6.003, 7.021, 2.001], [4.002, 5.714, 2.001], [-6.003, 7.021, 2.001], [-4.002, 4.406, 4.002], [2.001, 8.57, 4.002], [0.0, 10.119, 4.002], [-2.001, 8.57, 4.002], [0.0, 4.406, 4.002], [-2.001, 2.857, 4.002], [4.002, 4.406, 4.002], [2.001, 2.857, 4.002], [-4.002, 5.714, 6.003], [2.001, 7.021, 6.003], [8.004, 5.714, 6.003], [-2.001, 7.021, 6.003], [0.0, 5.714, 6.003], [6.003, 7.021, 6.003], [4.002, 5.714, 6.003], [-6.003, 7.021, 6.003], [3.996, 4.347, 7.931], [0.005, 4.417, 8.026], [0.02, 10.169, 8.038], [-4.041, 4.433, 8.023], [-2.012, 2.918, 7.98], [1.962, 8.479, 8.001], [-1.948, 8.595, 7.989], [1.969, 2.831, 8.047], [4.014, 5.708, 9.835], [-3.715, 5.956, 9.856], [-0.06, 5.649, 10.088], [7.752, 5.775, 10.056], [5.881, 7.18, 10.039], [-6.003, 6.988, 10.108], [-1.819, 7.262, 10.085], [1.991, 6.942, 10.104], [2.059, 9.754, 10.994], [4.603, 4.676, 11.924], [-3.316, 4.696, 11.956], [-0.713, 4.499, 12.634], [4.915, 7.566, 12.461], [-0.756, 10.487, 12.676], [1.749, 1.883, 12.576], [-2.721, 7.575, 12.934], [1.617, 6.769, 13.142], [3.056, 4.046, 13.28], [-4.783, 5.446, 13.378], [-0.653, 1.76, 13.906], [5.013, 5.397, 15.141], [-3.074, 3.766, 15.208], [-0.645, 8.715, 15.02], [-0.764, 6.013, 15.123], [-6.638, 5.317, 15.494], [1.427, 3.713, 15.613], [-0.834, 1.696, 16.542], [-3.113, 7.388, 17.149], [1.441, 7.402, 17.27], [-4.779, 4.551, 18.129], [3.276, 4.493, 18.178], [-1.05, 4.497, 18.182], [-0.964, 10.253, 18.116], [1.465, 1.678, 19.102], [4.813, 7.373, 18.899], [-0.794, 7.415, 19.536], [-2.81, 9.49, 21.175], [1.355, 9.509, 21.116], [1.302, 5.174, 20.922], [-3.066, 5.43, 20.957], [7.06, 6.202, 20.739], [-0.946, 2.999, 21.088]]}}], "notes_on_the_results": {"notes": ["in its cell the two crystals have mixed, so the interface isn't abrupt: the barrier there is that of the mixed layer found, and not of the contact's own crystal and face, and the interface energy includes the heat of that reaction, as far as this thin cell and short search let it go", "the search could add or remove atoms at the chemical potentials given, as if from a reservoir, and the interface energy includes what that gained; had the two crystals been their only source, with pure elements left over or the alloy's proportions shifted, the same cells would give −0.03 J/m², or less if those elements reacted in turn"]}, "run_times": ["structure search with the learned potential PET-MAD (138 atoms): 715 s on 16 vCPUs (AMD EPYC).", "r²SCAN relaxation in our DFT code (138 atoms): 472 s on 16 vCPUs (Intel Xeon).", "r²SCAN single point in our DFT code (138 atoms): 820 s on 16 vCPUs (AMD EPYC)."]}